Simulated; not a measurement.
{"formula": "AgRu2(P2O7)2", "space_group": "P-1", "property": "surface energy and work function", "of": {"face": "(0 0 1)", "termination": "half a plane of AgRu, with O at 0.73 Å beneath it as cut"}, "method": {"name": "r²SCAN on a slab", "program": "dft", "known_error": "In our r²SCAN tests on four faces of Fe and Ni, work functions were 0.25 to 1.0 eV too low, and Fe's mean surface energy matched measurement; other magnets' are untested."}, "notes": ["The slab was started in the crystal's magnetic order, and no other was tried at the face.", "The surface stress is rough: in our test on one face of a metal, it went from 0.8 to 1.9 N/m with the mesh and the thickness.", "The moments are sizes, for each element's outermost atoms, however deep those lie. Each is within a sphere whose radius is about 0.4 of its atom's shortest bond, so a change in that bond at the face changes the value by that alone.", "The cut leaves half of one plane on each side, and a face that ends in a whole plane can have very different values.", "The slab is bare and stoichiometric. A learned potential (PET-OMat) chose its cut and starting positions, from which r²SCAN relaxed it. A reconstruction may have been missed, and no other thickness was tried.", "The remaining notes are on the crystal's structure and ground state.", "Without a U, r²SCAN can turn an insulating oxide or halide with moments into a metal.", "r²SCAN can give a metal moments that are too large, or that the real one lacks, and can choose the wrong order."], "caution": "Some of these results are doubtful; see the notes after them.", "structure": {"cell": {"a": 4.803, "b": 6.994, "c": 8.002, "alpha": 91.06, "beta": 92.6, "gamma": 105.75}, "sites": [["Ag", "1a", 0, 0, 0], ["Ru", "1b", 0, 0, 0.5], ["Ru", "1e", 0.5, 0.5, 0], ["P", "2i", 0.0212, 0.6266, 0.7547], ["P", "2i", 0.3822, 0.7643, 0.3015], ["O", "2i", 0.1347, 0.3264, 0.0915], ["O", "2i", 0.1182, 0.8033, 0.6473], ["O", "2i", 0.184, 0.9024, 0.3047], ["O", "2i", 0.2043, 0.5453, 0.3524], ["O", "2i", 0.278, 0.5478, 0.801], ["O", "2i", 0.3721, 0.1902, 0.5653], ["O", "2i", 0.4705, 0.7527, 0.1211]], "relaxed_in": "r²SCAN", "starting_structure": "a calculated one from the Open Quantum Materials Database", "slab": {"atoms": 84, "thickness_A": 16.0, "surface_cell": {"a": 7.33, "b": 9.5, "gamma": 68.2}}}, "values": {"surface_energy_J_per_m2": 1.27, "work_function_eV": 5.47, "tensile_surface_stress_averaged_over_directions_N_per_m": -0.5, "outer_atoms_move_out_from_slab_middle_A": {"Ru": -0.69, "Ag": -0.45}, "moment_within_spheres_of_topmost_atoms_μB": {"Ru": 1.52}, "their_moment_within_spheres_in_the_crystal_μB": {"Ru": 0.84}}, "ground_state": {"method": "r²SCAN", "program": "dft", "energy_above_hull_meV_per_atom": 0, "magnetic_order": "ferromagnetic"}, "notes_on_the_results": {"notes": ["Relaxing moves O atoms by up to 1.4 Å, so the values are of a face that has rearranged, and may no longer end as it was cut.", "The final run leaves forces of up to 1.13 eV/Å, so the slab isn't fully relaxed.", "The final run lies 0.03 J/m² below the end of the relaxation, so it may be in another state of its spins or orbitals, in which the atoms weren't relaxed.", "The cut breaks 9.3 Ru–O (1.96 to 2.04 Å) and 3.1 Ag–O (2.29 Å) bonds per nm², besides 6.2 Ag–O (2.72 to 2.88 Å) contacts, for the two new faces together.", "Another cut of this face, which the learned potential puts about as low or lower, wasn't calculated to the end or failed a check.", "The remaining notes are on the crystal's structure and ground state.", "The ground state leaves out spin–orbit coupling, which is strong on Ru, and can change or remove the moments, and with them the order and any gap."]}, "run_times": {"this_property": ["The learned potential PET-OMat, first guess at the structure, which DFT may not use (21 atoms): 13 s on 4 vCPUs (Intel Xeon).", "The learned potential PET-OMat, screening and relaxations of candidate slabs, 4 runs: from 4.0 min (at most 96 atoms, 1 face) to 9.5 min (at most 96 atoms, 13 faces) on 16 vCPUs (Intel Xeon), summing to 24 min.", "r²SCAN relaxation in a fixed cell, 5 runs (spin-polarised, cell with vacuum): from 6.3 min (42 atoms, 40 k-points, 9 steps) to 14 min (84 atoms, 20 k-points, 15 steps) on 16 vCPUs (AMD EPYC), summing to 45 min.", "r²SCAN single point, 10 runs (spin-polarised): from 2.0 min (21 atoms, 840 k-points) to 10 min (63 atoms, 72 k-points, cell with vacuum) on 16 vCPUs (AMD EPYC), summing to 52 min.", "Together these used 32 vCPU-hours.", "These runs were for 5 cuts of its faces together."]}}